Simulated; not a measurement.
{"formula": "V5CrFe2", "space_group": "I4/mmm", "property": "magnetocrystalline anisotropy and orbital moments", "method": {"name": "r²SCAN with spin–orbit coupling, in the projected form, by second variation, summed by tetrahedra, without the spins' canting", "program": "dft", "known_error": "On 20 ferromagnetic metals in our tests, given their measured structures and orders, it had the measured easy direction for 16 and the anisotropy constant within a factor of two for 10, but another order can reverse its sign. r²SCAN has no unique form for spins that can tilt. On 60 random magnets with small cells, in the DFT code but with smearing, older PAW data and coarser k-meshes, the spin–orbit part in its multicollinear form, which we trust less, differed from the projected form's by a median of 21%, and had the other sign for 6."}, "notes": ["In the calculated order, spins are opposed in all of the Fe–V2 pairs at 2.54 Å and in all of the Cr–V2 pairs at 2.55 Å. An element's sites are numbered as they come in the structure. The real crystal's pattern can be another.", "The anisotropy is for 0 K, and includes the dipolar energy. We haven't tested the orbital moments against measurements.", "The remaining notes are on the crystal's structure and ground state.", "r²SCAN can give a metal moments that are too large, or that the real one lacks, and can choose the wrong order."], "structure": {"cell": {"a": 4.176, "c": 11.67}, "sites": [["V", "2a", 0, 0, 0], ["V", "8g", 0, 0.5, 0.1256], ["Cr", "2b", 0, 0, 0.5], ["Fe", "4e", 0, 0, 0.2506]], "relaxed_in": "r²SCAN", "starting_structure": "a calculated one from the Alexandria database"}, "values": {"anisotropy_constant_MJ_per_m3": 0.096, "anisotropy_energy_meV_per_magnetic_atom": 0.0076, "easy_axis": "c", "direction_is_clear_of_the_k_point_error": true, "spin_magnetisation_T": 0.15, "orbital_moments_μB": {"spins along c": {"V1": -0.008, "V2": -0.02, "Cr": -0.006, "Fe": 0.039}, "spins along a": {"V1": -0.009, "V2": -0.021, "Cr": -0.006, "Fe": 0.038}}}, "ground_state": {"method": "r²SCAN", "program": "dft", "energy_above_hull_meV_per_atom": 0, "magnetic_order": "ferrimagnetic"}, "notes_on_the_results": {"notes": ["Spin–orbit coupling is added to the collinear state by second variation. In r²SCAN the spin moments within atomic spheres are V1 1.00, V2 −1.17, Cr 1.61, Fe 2.20 μB. The magnetic atoms are taken to be those of V1, V2, Cr and Fe.", "The easy axis is c. Spins at right angles to it, along a, cost 0.0076 meV per magnetic atom more, so K = 0.096 MJ/m³, to within about 0.005 from the k-points and how they are summed.", "In meV per magnetic atom, the energy along a less that along c is made of +0.0056 from spin–orbit coupling in second variation with smearing, +0.0003 from removing the smearing and +0.0017 from the dipolar fields between the atoms (without a sample's shape). Half the change in each element's spin–orbit energy is V +0.0058, Cr −0.0015, Fe +0.0013. That splits what two elements cause together equally between them, and would add up to the first part if second order were exact.", "Orbital moments are means over a site's atoms, projected on orthogonalised (Löwdin) atomic orbitals, in second variation, and positive where parallel to the atom's spin.", "The anisotropy field 2|K|/M would be 1.57 T and the hardness 2.26, but no field, magnetic hardness or energy product is given as a value where μ₀M is under 0.2 T.", "The dipolar part is summed over the spin density of the run without spin–orbit coupling. It leaves out each atom's field on itself, taking an atom to be all the points that lie nearest to it. With touching spheres as the atoms, it would be +0.0021 meV per magnetic atom, in place of +0.0017.", "In its projected form, r²SCAN sees the spin density only along the direction that is being tested, so a tilt of the spins away from that direction has no exchange field. Symmetry lets the spins cant when they lie along some of these directions. The projected form leaves out the energy of that canting, which can exceed the whole anisotropy, and reverse its sign.", "The finest k-mesh has 4,096 points. The directions' energies are summed on it by tetrahedra, which have no smearing but converge more slowly with the k-mesh. The density, the spin and orbital moments and the elements' shares have a Gaussian smearing of 0.1 eV. The PAW data and the cutoff, of 561 eV, are the defaults of the DFT code."]}, "run_times": {"this_property": ["r²SCAN single point (8 atoms, 512 k-points, spin-polarised): 46 s on 4 vCPUs (Intel Xeon).", "NumPy and SciPy, dipolar sum over the spin density: 7 s on 4 vCPUs (Intel Xeon).", "r²SCAN single point with force-theorem magnetic anisotropy, continued from the converged state, 2 runs (8 atoms, 512 k-points, spin-polarised): 2.2 min and 7.1 min (4,096-point k-mesh for the non-self-consistent bands) on 4 vCPUs (Intel Xeon).", "Together these used 41 vCPU-minutes."]}}